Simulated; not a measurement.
{"material": "amorphous SiO₂/largely crystalline HfO₂ with an oxide layer of 75% P and 25% Pa", "family": "dipole layers between amorphous silica and largely crystalline hafnia", "design": {"dopant": "P", "codopant": "Pa", "share": 25}, "added_cations_1e14_per_cm2": {"P": 5.44, "Pa": 1.81}, "method": "Learned potentials made this structure. NEP89 quenched the two films, and PET-MAD relaxed them, and then, with every mass set to 25 u, melted the middle of the stack at 5000 K, held it at 3200 K for 4.5 ps, cooled it to 1400 K in 9 ps and then to 100 K, and relaxed it. r²SCAN at 500 eV (PAW, Γ point, dipole correction) then relaxed it for up to 12 steps, towards 0.12 eV/Å. Atoms tagged 0 stayed where the potentials put them, and those tagged 2 moved as one body. The undoped stacks' and crystalline oxides' values were calculated beforehand in the DFT code, with the same PAW files. A threshold shift is the vacuum step of a blank, which is the same stack with a layer of HfO₂, less this stack's. In trials with P alone, no chain of bonds joined the silica to the hafnia in 3 of 16 cells. The shift of such a cell is that of two separate faces with the oxide between them, and not of a bonded gate stack.", "check_against_measurements": "This method missed its check: for six elements, differences between mean shifts were 0.32 V off, where 0.25 was allowed and predicting no change gives 0.44. That supports a large change's direction, and not its size. The other quantities are unchecked. No measured shift was compared for P. No measured shift was compared for Pa.", "limits": "There is no silicon channel, gate metal or fixed charge, and the layer was put at the interface by hand. The potentials have no explicit long-range electrostatics. PET-MAD's energies favour large dipoles more than r²SCAN's do, so it probably exaggerates differences between layers. The slab's free faces can set its gap. The melt's height is fixed by an assumed volume for each oxide, which the added thickness mostly repeats.", "note": "This is one small glass. Its step scatters from glass to glass by 0.6 to 1.2 V, depending on the layer, so only the mean of many is a prediction. A state's shares are as the DFT code divides it among the atoms, and another division would give other shares.", "zero_of_the_shifts": "The blank only adds HfO₂ to HfO₂, which should shift nothing, yet its vacuum step lies 0.26 ± 0.05 V from that of the stack with no layer, for an unknown cause. So the zero of these shifts is unsure by about that much, and those from the blank were mostly more negative than the measured ones.", "threshold_shift_of_all_cells_V": {"mean": -0.594, "standard_error": 0.094, "cells": 126, "mean_from_the_stack_with_no_layer": -0.326}, "r2SCAN": {"vacuum_step_hafnia_less_silica_eV": 0.925, "slab_gap_eV": 1.775, "highest_filled_state_shares": {"O": 0.96, "Si": 0.0, "Hf": 0.04, "Pa": 0.0, "P": 0.0}, "lowest_empty_state_shares": {"O": 0.11, "Si": 0.0, "Hf": 0.0, "Pa": 0.88, "P": 0.0}, "threshold_shift_V": -2.755, "largest_force_left_eV_per_angstrom": 0.1, "dopants": {"P": {"effective_coordination_number": 3.92, "oxygen_bond_angstrom": 1.537, "share_of_its_oxygens_on_Si": 0.33, "share_of_its_oxygens_on_Hf": 0.38}, "Pa": {"effective_coordination_number": 4.59, "oxygen_bond_angstrom": 2.125, "share_of_its_oxygens_on_Si": 0.08, "share_of_its_oxygens_on_Hf": 0.5}}, "Si_O_Si_bridges": 44, "oxygens_on_one_Si": 9, "O_O_bonds": 0}, "structure_from_the_learned_potentials": {"cell_angstrom": [10.5, 10.5, 30.0], "elements": "O O Si O O Si O O O O Si Si O Si O O Si Si Si O Si O O O Si Si O O O O Si Si O O O O Si O O O O O Si O Si Si O Si O O O O Si O O O O O O O O Si O Si Si Si O O Si O O O O O Hf O O O O O O Hf Hf Hf Hf O Hf Hf O O O O O O O Hf O Hf O O O O O O Hf O Hf Hf O O Hf O Hf O O O O O Hf Hf Hf O O Hf O O O Hf O O O Hf Hf O O Hf O O O O Hf Hf O O O O Pa P P O O O O O P O P O O O O O O O O O O P Pa O P O", "tags": "1001110011011110011100101001010001101000000101000011000101100111111101012112212121111221111122222121122112221122212211111111222211122122121122221111111111111111111111111111", "positions_angstrom": [[9.731, 5.879, 10.618], [4.109, 6.675, 7.222], [1.584, 4.051, 7.745], [8.074, 7.9, 11.63], [6.847, 4.543, 10.889], [10.421, 4.45, 10.224], [2.352, 7.379, 5.468], [8.678, 5.124, 7.362], [3.063, 2.042, 9.802], [9.188, 3.627, 9.51], [1.629, 8.667, 6.189], [7.419, 4.094, 12.34], [1.34, 3.256, 13.974], [1.913, 8.718, 9.363], [6.221, 9.866, 11.881], [1.655, 8.47, 7.815], [7.398, 9.168, 8.278], [3.689, 7.267, 11.357], [7.732, 9.481, 11.343], [3.992, 8.195, 12.735], [3.836, 0.393, 6.047], [2.869, 3.189, 7.277], [2.268, 6.595, 11.816], [0.127, 3.354, 7.581], [1.06, 7.701, 11.855], [7.943, 5.652, 5.998], [7.91, 9.407, 5.178], [10.306, 7.219, 12.71], [6.96, 10.434, 7.358], [3.289, 8.078, 10.004], [5.672, 6.67, 7.642], [6.789, 10.482, 5.737], [5.194, 10.15, 5.497], [2.082, 10.312, 9.428], [3.706, 0.078, 12.35], [5.534, 3.272, 6.403], [9.014, 6.594, 11.923], [0.074, 8.82, 5.701], [6.182, 8.06, 8.337], [6.534, 6.389, 6.31], [7.602, 4.289, 5.126], [2.514, 9.981, 5.795], [3.943, 3.288, 6.047], [4.701, 10.478, 9.919], [9.007, 8.393, 5.904], [5.045, 0.348, 11.44], [3.984, 0.674, 7.652], [2.973, 6.073, 6.216], [8.116, 2.613, 7.028], [3.692, 1.853, 5.293], [0.382, 3.79, 11.665], [1.316, 4.496, 9.354], [9.042, 3.619, 7.876], [3.614, 4.779, 5.393], [7.008, 1.477, 5.093], [5.022, 6.448, 11.045], [8.846, 6.849, 5.351], [0.722, 8.205, 10.344], [2.861, 9.898, 14.543], [8.65, 8.45, 7.502], [5.913, 5.393, 8.61], [3.435, 0.626, 9.141], [8.59, 0.198, 11.95], [8.193, 1.186, 13.239], [3.87, 2.883, 10.896], [5.583, 5.18, 10.171], [8.287, 5.424, 12.77], [4.359, 4.166, 10.12], [7.038, 2.917, 5.862], [7.788, 9.652, 9.739], [1.665, 5.462, 6.967], [10.256, 10.034, 15.518], [0.5, 6.012, 24.901], [1.414, 3.604, 17.831], [0.344, 5.275, 18.544], [8.14, 7.754, 22.892], [5.42, 0.758, 23.087], [6.569, 3.143, 17.9], [8.185, 2.502, 24.847], [7.153, 5.493, 17.515], [0.495, 2.512, 24.906], [4.926, 7.814, 20.584], [8.376, 7.097, 17.347], [8.528, 4.404, 20.831], [2.87, 3.996, 20.753], [0.493, 9.515, 24.907], [6.892, 4.253, 24.474], [8.598, 7.828, 20.569], [7.261, 5.908, 20.208], [9.529, 6.065, 21.324], [5.585, 0.443, 17.01], [9.485, 9.516, 21.231], [8.14, 4.251, 22.889], [8.185, 9.499, 24.853], [5.42, 4.258, 23.084], [1.642, 7.764, 24.478], [0.17, 0.76, 23.09], [10.387, 0.847, 20.382], [2.89, 7.769, 22.891], [9.218, 2.424, 21.286], [3.203, 1.094, 18.734], [8.14, 0.75, 22.894], [5.42, 7.761, 23.086], [1.616, 2.369, 20.744], [3.084, 0.728, 20.71], [0.168, 7.763, 23.091], [4.304, 2.509, 23.373], [6.891, 7.754, 24.477], [4.767, 8.926, 18.704], [1.43, 10.219, 20.525], [1.64, 0.763, 24.481], [8.19, 5.998, 24.847], [9.556, 2.508, 23.376], [4.972, 6.605, 18.718], [5.744, 2.506, 24.901], [2.936, 9.514, 24.852], [6.7, 8.616, 20.606], [4.185, 2.441, 21.328], [5.958, 4.791, 19.096], [6.79, 9.99, 18.416], [8.361, 3.86, 17.021], [3.861, 7.566, 16.62], [4.125, 9.504, 21.281], [7.113, 1.432, 20.939], [2.891, 4.261, 22.888], [2.941, 6.013, 24.842], [2.938, 2.516, 24.85], [9.558, 6.007, 23.375], [8.262, 0.68, 19.572], [8.113, 10.424, 16.773], [4.362, 5.925, 21.206], [9.554, 9.51, 23.379], [6.889, 0.753, 24.478], [4.142, 3.84, 19.031], [5.747, 6.007, 24.898], [4.308, 6.01, 23.37], [6.788, 3.362, 20.502], [0.17, 4.258, 23.09], [9.608, 5.458, 16.747], [9.793, 6.908, 18.891], [1.645, 4.261, 24.476], [4.303, 9.51, 23.377], [5.742, 9.506, 24.905], [2.891, 0.767, 22.895], [5.734, 0.822, 19.654], [7.488, 3.429, 15.276], [0.911, 1.023, 14.55], [0.761, 2.303, 17.389], [3.094, 9.409, 13.16], [8.678, 8.182, 15.677], [6.644, 1.549, 13.913], [8.143, 2.679, 12.317], [6.102, 3.963, 13.351], [1.672, 9.065, 12.582], [4.909, 7.772, 17.616], [1.619, 5.316, 19.991], [8.705, 9.72, 15.572], [9.333, 4.034, 18.974], [8.258, 8.611, 18.687], [0.316, 1.343, 18.473], [2.859, 3.442, 12.036], [4.986, 2.843, 15.341], [1.281, 1.495, 12.287], [1.811, 1.614, 16.445], [6.364, 8.068, 17.128], [8.086, 10.144, 14.242], [10.014, 2.599, 16.517], [1.432, 3.0, 12.485], [4.618, 2.027, 17.692], [9.555, 1.628, 14.026], [6.24, 2.921, 14.54], [5.094, 1.98, 11.496]]}, "structure_after_r2SCAN": {"cell_angstrom": [10.5, 10.5, 30.0], "elements": "O O Si O O Si O O O O Si Si O Si O O Si Si Si O Si O O O Si Si O O O O Si Si O O O O Si O O O O O Si O Si Si O Si O O O O Si O O O O O O O O Si O Si Si Si O O Si O O O O O Hf O O O O O O Hf Hf Hf Hf O Hf Hf O O O O O O O Hf O Hf O O O O O O Hf O Hf Hf O O Hf O Hf O O O O O Hf Hf Hf O O Hf O O O Hf O O O Hf Hf O O Hf O O O O Hf Hf O O O O Pa P P O O O O O P O P O O O O O O O O O O P Pa O P O", "tags": "1001110011011110011100101001010001101000000101000011000101100111111101012112212121111221111122222121122112221122212211111111222211122122121122221111111111111111111111111111", "positions_angstrom": [[9.772, 5.812, 10.622], [4.109, 6.675, 7.222], [1.584, 4.051, 7.745], [8.085, 7.81, 11.597], [6.82, 4.422, 10.981], [10.45, 4.381, 10.238], [2.352, 7.379, 5.468], [8.678, 5.124, 7.362], [3.08, 1.989, 9.836], [9.195, 3.593, 9.505], [1.629, 8.667, 6.189], [7.483, 3.973, 12.417], [1.379, 3.358, 14.001], [1.942, 8.668, 9.372], [6.243, 9.804, 11.887], [1.655, 8.47, 7.815], [7.398, 9.168, 8.278], [3.708, 7.203, 11.355], [7.753, 9.404, 11.364], [4.01, 8.135, 12.722], [3.836, 0.393, 6.047], [2.869, 3.189, 7.277], [2.281, 6.53, 11.788], [0.127, 3.354, 7.581], [1.077, 7.64, 11.844], [7.943, 5.652, 5.998], [7.91, 9.407, 5.178], [10.322, 7.169, 12.699], [6.96, 10.434, 7.358], [3.319, 8.006, 9.984], [5.672, 6.67, 7.642], [6.789, 10.482, 5.737], [5.194, 10.15, 5.497], [2.142, 10.255, 9.454], [3.708, -0.008, 12.26], [5.534, 3.272, 6.403], [9.042, 6.52, 11.925], [0.074, 8.82, 5.701], [6.182, 8.06, 8.337], [6.534, 6.389, 6.31], [7.602, 4.289, 5.126], [2.514, 9.981, 5.795], [3.943, 3.288, 6.047], [4.784, 10.47, 9.889], [9.007, 8.393, 5.904], [5.084, 0.3, 11.436], [3.984, 0.674, 7.652], [2.973, 6.073, 6.216], [8.116, 2.613, 7.028], [3.692, 1.853, 5.293], [0.421, 3.674, 11.646], [1.335, 4.462, 9.351], [9.042, 3.619, 7.876], [3.614, 4.779, 5.393], [7.008, 1.477, 5.093], [5.034, 6.371, 11.047], [8.846, 6.849, 5.351], [0.742, 8.14, 10.324], [2.906, 9.862, 14.498], [8.65, 8.45, 7.502], [5.913, 5.393, 8.61], [3.478, 0.589, 9.161], [8.62, 0.062, 12.057], [8.318, 1.057, 13.369], [3.901, 2.835, 10.919], [5.617, 5.106, 10.187], [8.355, 5.329, 12.761], [4.408, 4.077, 10.081], [7.038, 2.917, 5.862], [7.808, 9.619, 9.751], [1.665, 5.462, 6.967], [10.536, 10.004, 15.515], [1.021, 5.911, 25.137], [1.827, 3.435, 17.964], [0.83, 5.159, 18.692], [8.661, 7.652, 23.128], [5.94, 0.657, 23.324], [7.028, 3.081, 18.184], [8.705, 2.4, 25.083], [7.609, 5.411, 17.802], [1.015, 2.411, 25.142], [5.407, 7.719, 20.844], [8.828, 7.016, 17.569], [9.063, 4.295, 21.063], [3.342, 3.861, 21.007], [1.014, 9.413, 25.144], [7.413, 4.151, 24.71], [9.11, 7.698, 20.786], [7.78, 5.836, 20.476], [10.058, 5.949, 21.553], [6.084, 0.352, 17.336], [9.994, 9.39, 21.466], [8.661, 4.149, 23.125], [8.705, 9.397, 25.089], [5.94, 4.156, 23.32], [2.163, 7.662, 24.715], [0.69, 0.659, 23.326], [10.877, 0.693, 20.67], [3.411, 7.668, 23.128], [9.722, 2.326, 21.512], [3.645, 1.027, 18.959], [8.661, 0.648, 23.13], [5.94, 7.66, 23.322], [2.104, 2.245, 21.012], [3.596, 0.616, 20.939], [0.688, 7.661, 23.328], [4.825, 2.407, 23.609], [7.411, 7.652, 24.713], [5.168, 8.836, 18.977], [1.944, 10.099, 20.74], [2.161, 0.661, 24.718], [8.71, 5.896, 25.083], [10.076, 2.406, 23.612], [5.414, 6.515, 18.97], [6.264, 2.405, 25.137], [3.456, 9.413, 25.088], [7.192, 8.52, 20.735], [4.691, 2.343, 21.562], [6.418, 4.738, 19.428], [7.27, 9.858, 18.727], [8.751, 3.787, 17.252], [4.351, 7.496, 16.853], [4.649, 9.419, 21.526], [7.582, 1.355, 21.208], [3.412, 4.159, 23.124], [3.461, 5.912, 25.078], [3.459, 2.414, 25.086], [10.078, 5.905, 23.611], [8.713, 0.556, 19.856], [8.529, 10.312, 16.96], [4.908, 5.784, 21.408], [10.074, 9.408, 23.615], [7.41, 0.652, 24.715], [4.63, 3.737, 19.293], [6.268, 5.905, 25.134], [4.828, 5.908, 23.606], [7.3, 3.286, 20.767], [0.69, 4.156, 23.326], [10.017, 5.346, 16.911], [10.233, 6.728, 19.11], [2.166, 4.159, 24.713], [4.824, 9.409, 23.613], [6.263, 9.404, 25.141], [3.411, 0.666, 23.131], [6.19, 0.756, 19.919], [7.815, 3.34, 15.48], [1.044, 1.156, 14.794], [1.177, 2.12, 17.605], [3.104, 9.36, 13.124], [9.046, 8.087, 15.842], [6.852, 1.468, 14.126], [8.218, 2.557, 12.377], [6.306, 3.863, 13.581], [1.7, 9.001, 12.537], [5.352, 7.694, 17.896], [2.086, 5.137, 20.146], [9.003, 9.619, 15.714], [9.797, 3.919, 19.146], [8.837, 8.535, 18.893], [0.718, 1.228, 18.718], [2.896, 3.456, 12.034], [5.323, 2.776, 15.653], [1.413, 1.471, 12.467], [2.164, 1.403, 16.617], [6.827, 7.989, 17.456], [8.289, 10.027, 14.417], [10.446, 2.388, 16.652], [1.493, 2.984, 12.541], [5.132, 1.936, 18.001], [9.701, 1.548, 14.096], [6.536, 2.853, 14.789], [5.113, 1.932, 11.548]]}, "run_times": ["melt and quench of 2 cells with the learned potential PET-MAD, 64 runs (172 atoms): 2,131 to 17,304 s each on 4 vCPUs (AMD EPYC, Intel Xeon).", "r²SCAN relaxation, 128 runs (172 atoms): 285 to 2,963 s each on 16 vCPUs (AMD EPYC, Intel Xeon).", "HSE06 single point, 4 runs (172 atoms): 396 to 627 s each on 16 vCPUs (AMD EPYC)."]}